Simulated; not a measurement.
{"formula": "ZrV(PO4)2", "space_group": "C2/m", "property": "infrared spectrum", "method": {"name": "r²SCAN+U (U = 1 eV on V), from the harmonic vibrations at Γ and the Born charges, with those charges from Berry phases, and with the electronic permittivity in HSE06", "program": "dft", "known_error": "In our tests of r²SCAN on 200 measured infrared and Raman lines of 41 crystals, half of the frequencies were within 1.6% and nine in ten within 7%, soft ones worst, but no intensity was compared with a measurement; none of those tests was on a magnet."}, "notes": ["In our tests HSE06's electronic permittivity was 5% below the measured one in MnO, and 7 to 25% below PBEsol+U's in four oxides.", "By symmetry, the optical modes are 9Ag + 6Bg, seen in Raman spectra alone; and 7Au + 11Bu, seen in infrared spectra alone.", "Only a few kinds of bond are examined in naming a mode's motion, so it may also stretch others.", "The magnetic order has less symmetry than the atoms, and the modes are averaged over its domains, so any splitting that it causes is left out.", "The lines are at their harmonic, transverse frequencies. Stability away from Γ wasn't calculated. Intensities are areas, averaged over directions and for a mole of the formula as it's written. A relative one has the largest as 100, and is null where symmetry forbids the line. Brackets give the direction of the field that is absorbed. Only the main shares of the kinetic energy are given.", "The remaining notes are on the crystal's structure and ground state.", "In our tests on oxides, the gap in r²SCAN with a U missed measured ones by 0.5 eV on average, and was about as often too wide as too narrow.", "r²SCAN+U can choose the wrong magnetic order, or give one to a crystal that really has none."], "structure": {"cell": {"a": 8.161, "b": 5.363, "c": 6.537, "beta": 90.92}, "sites": [["Zr", "2a", 0, 0, 0], ["V", "2c", 0, 0, 0.5], ["P", "4i", 0.3502, 0, 0.7421], ["O", "4i", 0.2441, 0, 0.9347], ["O", "4i", 0.2528, 0, 0.5479], ["O", "8j", 0.0369, 0.2635, 0.2411]], "relaxed_in": "r²SCAN+U (U = 1 eV on V)", "starting_structure": "a calculated one from the Alexandria database"}, "values": {"infrared_active_lines": 18, "strongest_line_cm-1": 886, "its_intensity_km_per_mol": 2959, "total_intensity_km_per_mol": 11430, "highest_polar_longitudinal_frequency_cm-1": 1250, "lines": [{"frequency_cm-1": 145, "symmetry": "Au (∥ b)", "relative_intensity": 6, "raman_active": false, "kinetic_energy": "O 46%, Zr 43%"}, {"frequency_cm-1": 153, "symmetry": "Bu (⊥ b)", "relative_intensity": 1, "raman_active": false, "kinetic_energy": "O 51%, Zr 26%, V 21%"}, {"frequency_cm-1": 159, "symmetry": "Ag", "relative_intensity": null, "raman_active": true, "kinetic_energy": "O 71%, P 29%", "motion": "shifts PO₄ groups"}, {"frequency_cm-1": 182, "symmetry": "Au (∥ b)", "relative_intensity": 0, "raman_active": false, "kinetic_energy": "O 62%, V 33%", "motion": "turns PO₄ groups"}, {"frequency_cm-1": 201, "symmetry": "Bu (⊥ b)", "relative_intensity": 12, "raman_active": false, "kinetic_energy": "Zr 47%, V 21%, O 19%"}, {"frequency_cm-1": 211, "symmetry": "Au (∥ b)", "relative_intensity": 0, "raman_active": false, "kinetic_energy": "O 80%", "motion": "turns PO₄ groups"}, {"frequency_cm-1": 216, "symmetry": "Bg", "relative_intensity": null, "raman_active": true, "kinetic_energy": "O 100%", "motion": "turns PO₄ groups"}, {"frequency_cm-1": 246, "symmetry": "Bg", "relative_intensity": null, "raman_active": true, "kinetic_energy": "O 74%, P 26%", "motion": "shifts PO₄ groups"}, {"frequency_cm-1": 256, "symmetry": "Bu (⊥ b)", "relative_intensity": 5, "raman_active": false, "kinetic_energy": "V 69%, Zr 22%"}, {"frequency_cm-1": 261, "symmetry": "Ag", "relative_intensity": null, "raman_active": true, "kinetic_energy": "O 72%, P 28%", "motion": "shifts PO₄ groups"}, {"frequency_cm-1": 298, "symmetry": "Au (∥ b)", "relative_intensity": 24, "raman_active": false, "kinetic_energy": "O 59%, V 25%"}, {"frequency_cm-1": 328, "symmetry": "Bg", "relative_intensity": null, "raman_active": true, "kinetic_energy": "O 96%", "motion": "turns PO₄ groups"}, {"frequency_cm-1": 347, "symmetry": "Bu (⊥ b)", "relative_intensity": 18, "raman_active": false, "kinetic_energy": "O 36%, V 28%, Zr 27%"}, {"frequency_cm-1": 361, "symmetry": "Bu (⊥ b)", "relative_intensity": 21, "raman_active": false, "kinetic_energy": "O 65%, V 19%, Zr 15%", "motion": "stretches V–O and Zr–O"}, {"frequency_cm-1": 384, "symmetry": "Ag", "relative_intensity": null, "raman_active": true, "kinetic_energy": "O 87%", "motion": "turns PO₄ groups"}, {"frequency_cm-1": 436, "symmetry": "Au (∥ b)", "relative_intensity": 7, "raman_active": false, "kinetic_energy": "O 97%", "motion": "bends PO₄ groups"}, {"frequency_cm-1": 436, "symmetry": "Ag", "relative_intensity": null, "raman_active": true, "kinetic_energy": "O 99%", "motion": "bends PO₄ groups"}, {"frequency_cm-1": 448, "symmetry": "Bu (⊥ b)", "relative_intensity": 20, "raman_active": false, "kinetic_energy": "O 91%", "motion": "bends PO₄ groups"}, {"frequency_cm-1": 469, "symmetry": "Bg", "relative_intensity": null, "raman_active": true, "kinetic_energy": "O 100%", "motion": "bends PO₄ groups"}, {"frequency_cm-1": 536, "symmetry": "Bu (⊥ b)", "relative_intensity": 7, "raman_active": false, "kinetic_energy": "O 64%, P 33%", "motion": "bends PO₄ groups"}, {"frequency_cm-1": 546, "symmetry": "Ag", "relative_intensity": null, "raman_active": true, "kinetic_energy": "O 69%, P 31%", "motion": "bends PO₄ groups"}, {"frequency_cm-1": 550, "symmetry": "Au (∥ b)", "relative_intensity": 1, "raman_active": false, "kinetic_energy": "O 58%, P 36%", "motion": "bends PO₄ groups"}, {"frequency_cm-1": 554, "symmetry": "Bg", "relative_intensity": null, "raman_active": true, "kinetic_energy": "O 67%, P 33%", "motion": "bends PO₄ groups"}, {"frequency_cm-1": 628, "symmetry": "Bu (⊥ b)", "relative_intensity": 13, "raman_active": false, "kinetic_energy": "O 70%, P 25%", "motion": "bends PO₄ groups"}, {"frequency_cm-1": 656, "symmetry": "Ag", "relative_intensity": null, "raman_active": true, "kinetic_energy": "O 81%, P 19%", "motion": "bends PO₄ groups"}, {"frequency_cm-1": 886, "symmetry": "Au (∥ b)", "relative_intensity": 100, "raman_active": false, "kinetic_energy": "O 59%, P 41%", "motion": "stretches P–O antisymmetrically"}, {"frequency_cm-1": 903, "symmetry": "Bg", "relative_intensity": null, "raman_active": true, "kinetic_energy": "O 63%, P 37%", "motion": "stretches P–O antisymmetrically"}, {"frequency_cm-1": 915, "symmetry": "Bu (⊥ b)", "relative_intensity": 46, "raman_active": false, "kinetic_energy": "O 75%, P 25%", "motion": "stretches P–O"}, {"frequency_cm-1": 940, "symmetry": "Ag", "relative_intensity": null, "raman_active": true, "kinetic_energy": "O 77%, P 23%", "motion": "stretches P–O"}, {"frequency_cm-1": 988, "symmetry": "Bu (⊥ b)", "relative_intensity": 57, "raman_active": false, "kinetic_energy": "O 81%, P 18%", "motion": "stretches P–O"}, {"frequency_cm-1": 1028, "symmetry": "Ag", "relative_intensity": null, "raman_active": true, "kinetic_energy": "O 84%, P 16%", "motion": "stretches P–O"}, {"frequency_cm-1": 1176, "symmetry": "Bu (⊥ b)", "relative_intensity": 49, "raman_active": false, "kinetic_energy": "O 63%, P 37%", "motion": "stretches P–O antisymmetrically"}, {"frequency_cm-1": 1222, "symmetry": "Ag", "relative_intensity": null, "raman_active": true, "kinetic_energy": "O 59%, P 41%", "motion": "stretches P–O antisymmetrically"}]}, "ground_state": {"method": "r²SCAN+U", "program": "dft", "energy_above_hull_meV_per_atom": 44, "magnetic_order": "antiferromagnetic"}, "notes_on_the_results": {"notes": ["The Born charges, as means over directions and each element's atoms, are 5.57 for Zr, 1.90 for V, 4.07 for P and −1.95 for O. A line's dipole needn't follow from the mean Born charges, since their principal values run from 1.57 to 2.42 for V and from −3.76 to −1.04 for O."]}, "run_times": {"this_property": ["r²SCAN+U finite-difference Γ-point phonons with their ground state (24 atoms, 96 k-points, spin-polarised): 42 min on 16 vCPUs (Intel Xeon).", "r²SCAN+U single point with Berry-phase polarisation, 37 runs (24 atoms, 200 k-points, spin-polarised): 68 s to 2.3 min each on 16 vCPUs (Intel Xeon), summing to 66 min.", "HSE06 single point (24 atoms, 36 k-points, spin-polarised): 2.8 min on 16 vCPUs (Intel Xeon).", "HSE06 DFPT permittivity and Born charges with their ground state (24 atoms, 36 k-points, further k-points of its own for the field's response, spin-polarised): 17 min on 32 vCPUs (Intel Xeon).", "Together these used 39 vCPU-hours."]}}